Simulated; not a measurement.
{"formula": "Cu5SiSb", "space_group": "P4/mmm", "property": "electric field gradients and quadrupole couplings", "method": {"name": "r²SCAN", "program": "dft", "known_error": "In our tests on 74 crystals, 83 quadrupole couplings of various elements lay typically 10% from the measured ones, and within 25% four times in five, though small ones can be far off."}, "notes": ["The gradients are for atoms at rest. Vzz is the tensor's principal value of largest size. A coupling is the size of eQVzz/h, for the isotope's tabulated quadrupole moment Q (Stone, IAEA, INDC(NDS)-0833, 2021). A site's number counts its element's sites in the structure's order.", "Spin–orbit coupling is left out, which can move the gradients at and beside Sb. In our tests it moved some heavy elements' by next to nothing, and Bi's in Bi₂Se₃ by over half."], "caution": "Some of these results are doubtful; see the notes after them.", "values": {"sites": {"Cu1": {"Vzz_1e21_V_per_m2": -0.53, "asymmetry": 0.0, "Vzz_axis": "along c", "isotope": "63Cu", "quadrupole_coupling_size_MHz": 2.81, "highest_NQR_line_MHz": 1.41}, "Cu2": {"Vzz_1e21_V_per_m2": 0.78, "asymmetry": 0.67, "Vzz_axis": "at right angles to c", "isotope": "63Cu", "quadrupole_coupling_size_MHz": 4.14, "highest_NQR_line_MHz": 2.22}, "Si": {"Vzz_1e21_V_per_m2": 3.41, "asymmetry": 0.0}, "Sb": {"Vzz_1e21_V_per_m2": -13.0, "asymmetry": 0.0, "isotope": "121Sb", "quadrupole_coupling_size_MHz": 170, "highest_NQR_line_MHz": 51.1}}}, "structure": {"cell": {"a": 4.028, "c": 6.073}, "sites": [["Cu", "1a", 0, 0, 0], ["Cu", "4i", 0, 0.5, 0.2928], ["Si", "1b", 0, 0, 0.5], ["Sb", "1c", 0.5, 0.5, 0]], "relaxed_in": "r²SCAN", "starting_structure": "a calculated one from the Alexandria database"}, "ground_state": {"method": "r²SCAN", "program": "dft", "energy_above_hull_meV_per_atom": 101, "magnetic_order": "none"}, "notes_on_the_results": {"notes": ["At Cu1, a coarser mesh of k-points changes the gradient by 5%.", "By Löwdin's projections, Cu1's d orbitals hold 9.79 electrons, and dxy + dx²−y² − (dxz + dyz)/2 − dz² is 0.00, with z along the axis of Vzz; Cu2's d orbitals hold 9.76 electrons, and dxy + dx²−y² − (dxz + dyz)/2 − dz² is +0.06, with z along the axis of Vzz. These counts move charge from anions to cations, so they compare only between sites with like neighbours, and to about 0.03 electron. A positive imbalance makes Vzz more positive, but uneven p orbitals, which aren't counted, often outweigh it.", "At Si and Sb, a coarser mesh of k-points may change the gradient by up to a quarter, or by 0.04 × 10²¹ V/m² where it is small."]}, "run_times": {"this_property": ["r²SCAN single point with electric field gradients (7 atoms, 4,046 k-points): 14 s on 16 vCPUs (Intel Xeon).", "r²SCAN single point with electric field gradients (7 atoms, 1,792 k-points): 48 s on 4 vCPUs (Intel Xeon).", "r²SCAN single point (7 atoms, 864 k-points): 44 s on 4 vCPUs (Intel Xeon).", "Together these used 9.9 vCPU-minutes."]}}